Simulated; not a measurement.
{"fragment": "H", "formula": "H", "covered_by": "Si*, 20 in the cell, or 13.0 a nm²", "face": "NiSi(111)", "about": "Part of a network of reactions for the thermal atomic layer deposition of NiSi on itself. The slab was cut from the crystal at rev-vdW-DF2's lattice (a = 5.156, b = 3.364, c = 5.600 Å), and is 8.2 Å thick, with its lowest 57% of atoms held and Ni and Si outermost. In rev-vdW-DF2 it had the lowest surface energy, by only 1 to 3%, of 39 endings of 9 low-index faces that aren't polar, each in its smallest cell, at chemical potentials midway between those of the film's equilibria with its two neighbouring solids. In rev-vdW-DF2's tests of this slab with Cl, CO and an adatom, a finer k-mesh than the energies' moved an energy of adsorption by up to 0.01 eV (0.8%), a wider cell (where the site was the same) by 0.009 eV (0.7%), and more held layers by 0.03 eV (2.3%), where the percentages are of those energies' mean size.", "method": "Plane-wave PAW DFT in our DFT code. rev-vdW-DF2 made the structures and vibrations, from starts that learned potentials proposed, and r²SCAN+rVV10, optB88-vdW and RPBE are single points on those structures. optB88-vdW is close kin to rev-vdW-DF2, so their agreement shows little. RPBE has no dispersion, so it binds large fragments too weakly, to the slab and to each other. A star marks what is adsorbed. Energies are electronic, with no zero-point energy unless they say so. PET-MAD ran with D3 dispersion. The slab is Ni56Si64, with its lowest 68 atoms held, in a cell of 1.54 nm² by 25 Å, with a dipole correction. Its k-mesh is 2×2 shifted for structures and 3×3 shifted for energies, which are extrapolated from a Gaussian smearing of 0.2 eV. Each energy had a search for lower electronic states. rev-vdW-DF2's also tested for a magnet, and the other methods have spin only where it found one. In a bond or a structure the slab's atoms are marked (s) and the layer's (l), and z is from the slab's highest atom under the layer alone. Atoms count as bonded within 1.22 times the sum of their covalent radii plus 0.1 Å, and hollows of different stacking aren't told apart. Wavenumbers are with the slab held still, so by the reduced mass the stretch of a bond to one of its atoms is too low, by up to about half where that atom is much the lighter. The layer is held still too, so the stretch of a heavy atom's bond to one of its light atoms can be several times too low. The layer serves as the surface. Its atoms stay near their places in the lowest arrangement found in which all touch the slab, and none of the slab's moves by over about 1.8 Å. Each energy is taken against that layer alone. Whatever the equation names is added to the whole layer. Whether such a layer would form, or last at a process's temperature, isn't tested here.", "the_layer_alone_in_rev-vdW-DF2": {"copies_by_their_bonds": {"Si to 2 Si": 5, "Si to 1 Ni and 1 Si": 5, "Si to 1 Ni and 2 Si": 4, "Si to 2 Ni and 1 Si": 3, "Si to 1 Si": 2, "Si to 1 Ni and 3 Si": 1}, "contacts_of_bonding_length_between_copies": {"Si–Si": 28}}, "known_errors": ["Against 9 binding energies of H, O and small molecules on Ru, Rh and Ir, derived from measurements, the mean absolute error was 0.33 eV (29% of the mean size) in rev-vdW-DF2, 0.49 (43%) in r²SCAN+rVV10, 0.33 (29%) in optB88-vdW and 0.29 (25%) in RPBE. In rev-vdW-DF2, all of them were too strong. RPBE's error is mostly that of NH₃ and two alkanes, which it binds too weakly or not at all. In rev-vdW-DF2, 7 differences between them of over 0.2 eV (0.61 on average) were 25% off, and 100% had the right sign. So rev-vdW-DF2 missed our pass mark (0.2 eV and 25%, with differences under 50% off and 85% right in sign). Trends between faces are barely tested. No measured case had a halogen, a precursor or a large ligand, or was on Mo or a compound.", "That check is of clean faces. Among spectators only two values were checked, water's binding among O on Ru and CO's barrier to burning among O on Rh (with 0.44 of a layer, against the measured 0.5), and the mean absolute error was 0.18 eV (20% of the mean size) in rev-vdW-DF2, 0.33 (37%) in r²SCAN+rVV10, 0.18 (21%) in optB88-vdW and 0.27 (30%) in RPBE. These are too few for a pass.", "A lower arrangement may exist. A fragment that is no step's reactant has seldom had such a start.", "Of 161 random states and tops on covered faces, a search twice as long from another seed found one lower by over 0.1 eV for 29 (18%), by 1.12 eV at most, and only a higher one for 25. It found one for 1 of the 2 that had none.", "In 14 random cases with no spin in the narrower cells, VASP's r²SCAN+rVV10 gave the saddles' heights over their two ends within 0.008 eV of this program's on average (1.0% of their mean size), and 0.04 eV at worst."], "search": "The learned potential PET-MAD relaxed 32 starts. Another learned potential relaxed the lowest again, with more starts. DFT relaxed 4 of the proposed structures.", "reaction": "0.5 H2(g) → H*", "its_energy_eV": {"covered": {"rev-vdW-DF2": -0.57, "r²SCAN+rVV10": -0.69, "optB88-vdW": -0.59, "RPBE": -0.47, "range": "0.22 eV, 38% of their mean size (0.12 eV without RPBE)", "signs": "agree"}, "clean": {"rev-vdW-DF2": -0.61, "r²SCAN+rVV10": -0.74, "optB88-vdW": -0.61, "RPBE": -0.53}}, "rise_from_the_clean_face_eV": {"rev-vdW-DF2": 0.04, "r²SCAN+rVV10": 0.05, "optB88-vdW": 0.02, "RPBE": 0.06, "range": "0.04 eV, of values near zero (0.03 eV without RPBE)", "signs": "too near zero to tell"}, "in_rev-vdW-DF2": {"bonded": "H to 1 Si", "bonded_on_the_clean_face": "H to 1 Si", "bonds_to_the_slab_Å": {"H1–Si(l)": [1.5]}, "bader_charge_e": -0.63, "work_function_eV": {"the_layer_alone": 4.51, "with_it": 4.42}, "wavenumbers_cm-1": "530 588 2036", "structure_Å": "H1 0.00 0.00 3.27; Si(l) -0.65 0.40 1.97"}, "notes": ["Some of the clean face's values are from a cell of another width."], "run_times": ["a search for a fragment's layers with the learned potential PET-MAD (148 atoms): 4,664 s on 16 vCPUs (AMD EPYC).", "anneals by molecular dynamics, and relaxations with a learned potential, and not DFT (140 atoms): 184 s on one shared H100.", "relaxations with a learned potential, and not DFT, 2 runs (140 to 141 atoms): 2 to 8 s each on one shared H100.", "rev-vdW-DF2 relaxation of a slab in our DFT code, 9 runs (140 to 141 atoms): 82 to 356 s each on 16 vCPUs (AMD EPYC, Intel Xeon).", "rev-vdW-DF2 single point on a slab in our DFT code, with a search for lower electronic states, 3 runs (140 to 141 atoms): 58 to 648 s each on 16 vCPUs (AMD EPYC, Intel Xeon).", "a search for a fragment's poses with the learned potential PET-MAD (141 atoms): 221 s on 16 vCPUs (Intel Xeon).", "r²SCAN+rVV10 single point on a slab in our DFT code, with a search for lower electronic states, 2 runs (140 to 141 atoms): 688 to 962 s each on 16 vCPUs (Intel Xeon).", "optB88-vdW single point on a slab in our DFT code, with a search for lower electronic states, 2 runs (140 to 141 atoms): 82 to 170 s each on 16 vCPUs (AMD EPYC, Intel Xeon).", "RPBE single point on a slab in our DFT code, with a search for lower electronic states, 2 runs (140 to 141 atoms): 87 to 186 s each on 16 vCPUs (Intel Xeon).", "rev-vdW-DF2 force constants of an adsorbate by finite differences in our DFT code (141 atoms): 310 s on 16 vCPUs (Intel Xeon)."]}